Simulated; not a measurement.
{"formula": "AlPuF6", "space_group": "Fm-3m", "property": "refractive index and optical absorption", "method": {"name": "r²SCAN by independent particles, moved to HSE06's gap, without excitons, local fields, phonons or spin–orbit coupling", "program": "dft", "known_error": "We have no test on magnets, and in our tests on 54 other crystals with direct gaps over 1.2 eV, it missed the refractive index measured below the gap by 3% on average."}, "notes": ["Spin–orbit coupling, which is left out, splits a partly filled f shell, and may change the gap and this spectrum markedly.", "The onsets share the error of HSE06's gap. We have no test on such magnets, and in our tests on four magnetic dioxides of actinides HSE06 missed the measured gap by 0.3 eV on average.", "The remaining notes are on the crystal's structure and ground state.", "A partly filled 5f shell has several states in r²SCAN, and a calculation can end in one that is up to 0.1 eV per atom above the lowest, with another gap and another ranking of the magnetic orders.", "r²SCAN puts the filled 5f levels of plutonium too high and the empty ones too low, so the real gap may be much wider than r²SCAN's, as it was by 1.5 to 2 eV in our tests of three dioxides.", "r²SCAN can choose the wrong magnetic order, or give one to a crystal that really has none."], "caution": "Some of these results are doubtful; see the notes after them.", "structure": {"cell": {"a": 8.198}, "sites": [["Al", "4a", 0, 0, 0], ["Pu", "4b", 0.5, 0.5, 0.5], ["F", "24e", 0.2204, 0, 0]], "relaxed_in": "r²SCAN", "starting_structure": "a calculated one from the Alexandria database"}, "values": {"refractive_index_at_long_wavelengths": 1.39, "electronic_permittivity": 1.94, "refractive_index_at_589_nm": 1.4, "abbe_number": 81, "onset_of_direct_absorption_at_1_per_μm_eV": 4.3, "onset_above_band_gap_eV": 0.28, "onset_of_direct_absorption_at_10_per_μm_eV": 7.14, "direct_absorption_at_589_nm_per_μm": 0, "efficiency_of_an_ideal_solar_cell_0.5_μm_thick_by_direct_absorption_percent": 0.0}, "ground_state": {"method": "r²SCAN", "program": "dft", "energy_above_hull_meV_per_atom": 93, "magnetic_order": "ferromagnetic", "kind_of_order_is_decided_in_this_method": false}, "notes_on_the_results": {"notes": ["Every transition is moved up by 2.71 eV, which makes the least direct gap 4.03 eV, as in HSE06. That is also its band gap. The calculated cell, of 16 atoms, is nearly 2 copies of a smaller one, whose bands it folds together, so the least direct gap here may be an indirect gap of that smaller cell.", "The transition across r²SCAN's least direct gap is forbidden or nearly so: its Kane energy 2|p|²/m is under 0.01 eV. No transition at that point up to 3.0 eV higher has a mean Kane energy of 1 eV.", "Some polarisation reaches 1 per μm at 4.30 eV, but from 4.39 to 4.58 eV none does, and only at 4.62 eV do they all. In between, the strongest absorption falls back to 0.00 per μm, at 4.50 eV.", "Up to 11 eV, the mean ε₂, smoothed by 0.1 eV, has peaks of 0.95 at 7.6 eV and 0.19 at 9.4 eV.", "The shift exceeds the gap that it corrects, so the strength of the absorption near the edge is uncertain. Where that absorption is strong, the index is uncertain too, even at long wavelengths. In a magnet one shift for all transitions is crude, and those within an ion's own shell, which colour many such crystals, are missing. Its magnetic order, with its orbitals, has less symmetry than the given structure, and so adds to any difference between polarisations. Domains, or warmth, would average that part out. With Pu, spin–orbit coupling could lower the edge by anything from almost nothing to about 1.2 eV, and no value from this spectrum is corrected for that. If p, d or f levels of Pu form a band edge, spin–orbit coupling mixes them, which can brighten a weak or forbidden transition, though not one that parity forbids, and can shrink the spread between polarisations. r²SCAN misplaces the f levels of Pu, so the transitions from or to them are unreliable.", "The order of its spins splits polarisations that the given structure makes alike, so the spread of the onsets is unsure, and the birefringence may owe something to that order.", "A weaker band lies below the main absorption, and the onset at 1 per μm may be either's.", "The remaining notes are on the crystal's structure and ground state.", "The ground state's moments on plutonium are the spins alone, without the orbital moments that spin–orbit coupling brings. The real moments on plutonium, and their order, may be quite different, or they may vanish.", "The magnetic order is undecided, since the lowest states are too close to rank with confidence.", "A distortion to a lower symmetry strains the crystal by up to 0.5% and shifts atoms by up to 0.01 Å, which is averaged out in the structure that is given."]}, "run_times": {"this_property": ["HSE06 single point with band energies, 2 runs (16 atoms, 32 k-points, bands at 1 k-point, spin-polarised): 1.8 to 2.6 min each on 16 vCPUs (Intel Xeon).", "PBEsol+U single point, 2 runs (16 atoms, 8 k-points, spin-polarised): 15 to 17 s each on 4 vCPUs (Intel Xeon).", "PBEsol+U search for the lowest filling of the orbitals (16 atoms, 8 k-points, spin-polarised, light settings): 55 s on 4 vCPUs (Intel Xeon).", "r²SCAN single point with independent-particle optics, 2 runs (16 atoms, 360 k-points, spin-polarised): 68 s (1 k-point for the optics, 46 empty bands) and 12 min (80 empty bands, k·p interpolation between the k-points) on 16 vCPUs (Intel Xeon).", "Together these used 4.9 vCPU-hours."]}}